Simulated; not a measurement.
{"property": "formation energy and charge levels of a defect in a 2D semiconductor or insulator", "host": "monolayer MoSe₂ (2H)", "formula": "MoSe2", "defect": "C on a site of Se beside C on a site of Se across the layer", "symbol": "C_Se–C_Se(across)", "series": ["Atoms on a site of Se, beside another of the same across the layer, in monolayer MoSe₂, with what is put in changing", "Monolayers with C on the site of an anion beside C on the site of an anion across the layer, with the host changing"], "method": "Plane-wave PAW DFT in our DFT code, on a free-standing monolayer that repeats only in its plane, with no symmetry and no vibrations. r²SCAN+rVV10 made 71 rough relaxations in a cell of 48 sites at one k-point, from different sites, remade bonds, random moves and net spins, and from the lowest neutral shapes among 120 relaxations in a learned potential. The search had no starts from the learned potential PET-MAD. In 3,051 other cases its starts gave a neutral form over 0.1 eV (4% of a typical gap) below the other first starts' in 1.0%, and such a form of another defect in 2.4%. That test covered only neutral states. r²SCAN+rVV10 relaxed the lowest few at each charge in the main cell of 108 sites at Γ, and HSE06, which has no dispersion here, relaxed the lowest few of those, and each charge's shape at the next. r²SCAN+rVV10 also tried HSE06's lowest. rev-vdW-DF2 relaxed only r²SCAN+rVV10's lowest, or failing that HSE06's. Each of these three functionals has its own lattice, which is held. Forces were brought under 0.025 eV/Å. The charges from −2 to +2 were tried. The screened hybrid is a single point on HSE06's structure. It is r²SCAN with a share of exact exchange that follows the sheet's calculated screening, from 6% at short range to 100% at long range. Spin–orbit coupling is only in the values that name it, which are single points with any moment along the normal. Each listed charge's lowest state in the main cell was tested by our DFT code's search for lower electronic states. A charged cell is corrected to a lone defect by our own form of the dielectric-slab correction (after Komsa and others, Phys. Rev. X 4, 031044), with r²SCAN+rVV10's static polarisabilities and the far atoms' potentials.", "lab_check_and_known_error": "This kind missed its lab check for levels, sites and ionisation energies, and passed it for the type of doping. The levels were measured by tunnelling in Mo and W dichalcogenides on substrates, while these sheets are free, and are themselves uncertain by 0.1 to 0.35 eV. With spin–orbit shifts added, HSE06's one-electron levels missed 21 measured depths by 0.30 eV on average (14% of the gap, against a mark of 10%), mostly by being shallower, and ordered 87% of clearly different pairs rightly. Its charge transition levels missed 12 by 0.29 eV (15%), the screened hybrid's by 0.27 (14%), and both ordered only 55% rightly. HSE06 had the measured type of doping in 24 of 26 cases, and the site, shape or spin in 10 of 14, some of them measured on thicker crystals, and two hosts' ionisation energies missed by 3% on average. Before doubtful measurements were set aside those were 25 of 29, 10 of 15 and, for three hosts, 6%. No formation energy was checked against a measurement. In r²SCAN+rVV10, and mostly in Mo and W dichalcogenides, a cell about twice as large moved formation energies and levels by 0.02 eV on average (under 1% of the mean energy or gap), though a shallow carrier's can move by 0.2. In that functional VASP repeated 49 formation energies to 0.02 eV on average (0.7% of their mean size), and 99 levels to under 0.01 eV (0.3% of the gap). In 59 cases from across this kind, a search with three times the starts found an HSE06 state that was over 0.1 eV lower (4% of a typical gap) at 10 of 195 charges, by up to 0.85 eV, though at none in a Mo or W dichalcogenide.", "definitions": "A defect counts as named while its guests stay near their sites and no other atom leaves its own by most of a bond. Other defects of the same atoms, such as swaps, weren't searched in full. Charge transition levels are thermodynamic, between the lowest shapes and spins found at each charge, and include the weakly screened energy of charging a sheet in vacuum. Of the band gaps, only the screened hybrid's and G₀W₀'s have that energy too, so a level just beyond another method's edge (a negative depth) can be inside a free sheet's gap. The screened hybrid's depths can be a few tenths of an eV too large, as its gap is mostly wider than G₀W₀'s and lacks spin–orbit coupling. A substrate or a dielectric would narrow the gap, and make donors and acceptors shallower. A carrier spreads over the cell if its mean weight on the outer half of the atoms is over 60% of that on all. A charge that is only such a carrier isn't counted, and a method that doesn't hold a charge has no value for its levels. A defect that is positive at mid-gap acts as a donor, and one that is negative as an acceptor, while a neutral one may still be a deep trap. There two charges are given where a level lies within 0.1 eV, and a neutral defect's spread carrier counts as given up. The screening length is 2π times the in-plane polarisability. One-electron levels are Kohn–Sham eigenvalues above that method's valence band, aligned by the far atoms with no charge correction. They're among the ten bands on either side of the last filled one, less those that spread over the cell. Without spin or spin–orbit coupling each holds two electrons. HSE06's solid reservoirs have r²SCAN+rVV10's cells, which are scaled to its own minimum unless they hold layers, chains or molecules. In a limit that is rich in one of the host's elements, the monolayer sets the other's, and no further compound is considered. A method in which the monolayer is unstable against its elements has no such limits. Heights count from the bent sheet, and nearest atoms are in Å from the defect's middle, with z along the normal. Moments are Hirshfeld's. A small v is a vacancy.", "notes": ["In HSE06 the level to the charge +2 lies well inside the valence band, and isn't listed.", "In the screened hybrid the charge +1 is stable over less than 0.15 eV, which is within the method's error."], "host_values": {"lattice_constants_Å": {"HSE06": [3.281], "r²SCAN+rVV10": [3.304], "rev-vdW-DF2": [3.304]}, "bonds_in_HSE06_Å": {"Mo–Se": [2.51]}, "band_gap_eV": {"HSE06": 1.98, "screened hybrid": 2.44, "r²SCAN+rVV10": 1.57, "rev-vdW-DF2": 1.49, "r²SCAN+rVV10 with spin–orbit coupling": 1.46, "G₀W₀ from r²SCAN, on HSE06's structure": 2.18}, "valence_band_from_the_vacuum_eV": {"HSE06": -5.72, "screened hybrid": -5.99, "r²SCAN+rVV10": -5.58, "rev-vdW-DF2": -5.53, "r²SCAN+rVV10 with spin–orbit coupling": -5.48}, "static_screening_length_in_r²SCAN+rVV10_Å": 49.5, "carriers_trapped_by_the_perfect_sheet": {"about": "In the same cells and methods, the sheet with no defect was searched for a pair of holes or of electrons that traps itself, from joined atoms and broken bonds, and in HSE06 for a single carrier, from a few distortions. A positive depth means that they are lower trapped than in the band, and a negative one that the state is metastable. No barrier to trapping was calculated, and none of this was checked against a measurement.", "states": [{"carriers": "an electron", "structure_in_HSE06": "No bond is made or broken. The largest moment is 0.53 μB, on Mo.", "transition": "(0/-1)", "below_the_conduction_band_eV": {"HSE06": -0.29, "screened hybrid": -0.07}}]}, "formation_energy_eV_per_formula_unit": {"HSE06": -2.31, "r²SCAN+rVV10": -2.05, "rev-vdW-DF2": -1.85}}, "formation_energy_when_neutral_eV": {"from graphite and solid Se (P3_121)": {"HSE06": 6.67, "r²SCAN+rVV10": 6.33, "rev-vdW-DF2": 6.05}, "on the two limits": "They are lower bounds, since a guest's own compounds with the host's elements may form first, which can raise them by several eV.", "Mo-rich, with C from graphite": {"HSE06": 4.37, "r²SCAN+rVV10": 4.28, "rev-vdW-DF2": 4.2}, "Se-rich, with C from graphite": {"HSE06": 6.67, "r²SCAN+rVV10": 6.33, "rev-vdW-DF2": 6.05}}, "energy_to_part_it_into_its_two_neutral_defects_eV": {"HSE06": 0.24, "r²SCAN+rVV10": 0.27, "rev-vdW-DF2": 0.16}, "charge_with_the_Fermi_level_at_mid_gap": {"HSE06": "-1", "screened hybrid": "-1", "r²SCAN+rVV10": "0 or -1", "rev-vdW-DF2": "0 or -1"}, "charges_stable_within_the_gap": {"HSE06": [0, -1, -2], "screened hybrid": [1, 0, -1, -2]}, "charge_transition_levels": [{"transition": "(+1/0)", "from_the_vacuum_eV": {"HSE06": -5.84, "screened hybrid": -5.84, "r²SCAN+rVV10": -5.83, "r²SCAN+rVV10 with spin–orbit coupling": -5.79}, "above_the_valence_band_eV": {"HSE06": -0.12, "screened hybrid": 0.14, "r²SCAN+rVV10": -0.25, "r²SCAN+rVV10 with spin–orbit coupling": -0.31}, "below_the_conduction_band_eV": {"HSE06": 2.09, "screened hybrid": 2.29, "r²SCAN+rVV10": 1.82, "r²SCAN+rVV10 with spin–orbit coupling": 1.77}}, {"transition": "(0/-1)", "from_the_vacuum_eV": {"HSE06": -4.9, "screened hybrid": -4.89, "r²SCAN+rVV10": -4.84, "rev-vdW-DF2": -4.82, "r²SCAN+rVV10 with spin–orbit coupling": -4.83}, "above_the_valence_band_eV": {"HSE06": 0.83, "screened hybrid": 1.09, "r²SCAN+rVV10": 0.74, "rev-vdW-DF2": 0.71, "r²SCAN+rVV10 with spin–orbit coupling": 0.65}, "below_the_conduction_band_eV": {"HSE06": 1.15, "screened hybrid": 1.34, "r²SCAN+rVV10": 0.83, "rev-vdW-DF2": 0.78, "r²SCAN+rVV10 with spin–orbit coupling": 0.81}}, {"transition": "(-1/-2)", "from_the_vacuum_eV": {"HSE06": -3.94, "screened hybrid": -3.93, "r²SCAN+rVV10": -3.91, "rev-vdW-DF2": -3.92, "r²SCAN+rVV10 with spin–orbit coupling": -3.91}, "above_the_valence_band_eV": {"HSE06": 1.78, "screened hybrid": 2.05, "r²SCAN+rVV10": 1.67, "rev-vdW-DF2": 1.61, "r²SCAN+rVV10 with spin–orbit coupling": 1.57}, "below_the_conduction_band_eV": {"HSE06": 0.19, "screened hybrid": 0.38, "r²SCAN+rVV10": -0.1, "rev-vdW-DF2": -0.12, "r²SCAN+rVV10 with spin–orbit coupling": -0.11}}], "agreement_of_the_methods": "HSE06, r²SCAN+rVV10 and rev-vdW-DF2 agree on the sign of the formation energy from the elements, and span 0.62 eV, or 9% of the largest. HSE06, screened hybrid, r²SCAN+rVV10 and rev-vdW-DF2 agree on its charge at mid-gap, though a level lies close to there. From the vacuum, the 3 functionals' (+1/0) levels span 0.01 eV, or 1% of HSE06's gap. From the vacuum, the 4 functionals' (0/-1) levels span 0.08 eV, or 4% of HSE06's gap. From the vacuum, the 4 functionals' (-1/-2) levels span 0.03 eV, or 2% of HSE06's gap.", "states": [{"charge": 1, "method": "HSE06", "net_spin_μB": 1, "structure": "One C lies 0.81 Å inwards from a site of Se, with 1 C at 1.67 Å and 3 Mo at 2.00 and 2.03 (×2) Å. One C lies 0.81 Å inwards from a site of Se, with 1 C at 1.67 Å and 3 Mo at 2.00 and 2.03 (×2) Å. The two sites are 3.30 Å apart, one above the other. The C and the other C are 1.67 Å apart.", "largest_moments_μB": ["Mo 0.38", "Mo 0.36", "Mo -0.10", "Mo -0.10", "Mo 0.09", "Mo 0.08"], "Bader_charges_e": ["C -0.82", "C -0.82"], "one_electron_levels_in_the_gap_eV": {"HSE06": ["0.53: up, empty, 50% on Mo, 30% on Se, 20% on C", "1.74: up, empty, 81% on Mo, 17% on Se", "0.45: down, empty, 69% on Mo, 24% on Se, 7% on C", "0.61: down, empty, 51% on Mo, 32% on Se, 16% on C"], "r²SCAN+rVV10 with spin–orbit coupling": ["0.04: empty", "0.25: empty", "0.28: empty"]}, "charge_correction_eV": 0.7, "nearest_atoms": ["C 0.00 0.00 0.84", "C 0.00 0.00 -0.83", "Mo 0.01 -1.82 0.00", "Mo -1.57 0.98 0.00", "Mo 1.58 0.97 0.01", "Se -3.24 0.00 -1.64", "Se 3.25 0.00 -1.63", "Se -3.25 0.00 1.64", "Se 3.25 0.00 1.65", "Se -1.64 -2.81 -1.66", "Se -1.64 -2.81 1.65", "Se 1.65 -2.81 1.66", "Se 1.65 -2.81 -1.66", "Se 1.62 2.86 1.67", "Se 1.62 2.86 -1.66", "Se -1.62 2.86 1.67", "Se -1.61 2.86 -1.67", "Mo -3.29 -1.90 0.00", "Mo 3.29 -1.90 0.00"], "next_states_found": [{"higher_by_eV": {"HSE06": 0.2}, "net_spin_μB": 3, "structure": "One C lies 0.84 Å inwards from a site of Se, with 1 C at 1.61 Å and 3 Mo at 2.03 Å. One C lies 0.84 Å inwards from a site of Se, with 1 C at 1.61 Å and 3 Mo at 2.03 Å. The two sites are 3.30 Å apart, one above the other. The C and the other C are 1.61 Å apart."}]}, {"charge": 0, "method": "HSE06", "net_spin_μB": 0, "structure": "One C lies 0.80 Å inwards from a site of Se, with 1 C at 1.69 Å and 3 Mo at 2.02 Å. One C lies 0.80 Å inwards from a site of Se, with 1 C at 1.69 Å and 3 Mo at 2.02 Å. The two sites are 3.30 Å apart, one above the other. The C and the other C are 1.70 Å apart.", "Bader_charges_e": ["C -0.83", "C -0.83"], "one_electron_levels_in_the_gap_eV": {"HSE06": ["0.67: empty, 49% on Mo, 32% on Se, 19% on C"], "r²SCAN+rVV10 with spin–orbit coupling": ["0.34 (×2): empty"]}, "nearest_atoms": ["C 0.00 0.00 0.85", "C 0.00 0.00 -0.85", "Mo 0.00 -1.83 0.00", "Mo 1.59 0.92 0.00", "Mo -1.59 0.92 0.00", "Se -1.62 2.83 1.65", "Se -1.62 2.83 -1.65", "Se 1.64 -2.82 -1.65", "Se 3.26 -0.01 -1.65", "Se 1.62 2.83 -1.65", "Se -3.26 -0.01 -1.65", "Se -1.64 -2.82 -1.65", "Se 1.64 -2.82 1.65", "Se 3.26 -0.01 1.65", "Se 1.62 2.83 1.65", "Se -3.26 -0.01 1.65", "Se -1.64 -2.82 1.65", "Mo 3.29 -1.90 0.00", "Mo 0.00 3.80 0.00", "Mo -3.29 -1.90 0.00"], "next_states_found": [{"higher_by_eV": {"HSE06": 0.13}, "net_spin_μB": 2, "structure": "One C lies 0.83 Å inwards from a site of Se, with 1 C at 1.64 Å and 3 Mo at 2.01 and 2.04 (×2) Å. One C lies 0.84 Å inwards from a site of Se, with 1 C at 1.64 Å and 3 Mo at 2.01 and 2.04 (×2) Å. The two sites are 3.30 Å apart, one above the other. The C and the other C are 1.64 Å apart."}]}, {"charge": -1, "method": "HSE06", "net_spin_μB": 1, "structure": "One C lies 0.82 Å inwards from a site of Se, with 1 C at 1.65 Å and 3 Mo at 2.02 Å. One C lies 0.83 Å inwards from a site of Se, with 1 C at 1.65 Å and 3 Mo at 2.02 Å. The two sites are 3.30 Å apart, one above the other. The C and the other C are 1.65 Å apart.", "largest_moments_μB": ["C 0.15", "C 0.15", "Mo 0.07", "Mo 0.07", "Mo 0.07", "Mo 0.07", "Mo 0.07"], "Bader_charges_e": ["C -0.84", "C -0.84"], "one_electron_levels_in_the_gap_eV": {"HSE06": ["0.34: up, filled, 51% on Mo, 32% on Se, 18% on C", "0.14 (×2): down, filled, 71% on Mo, 24% on Se, 5% on C", "0.97: down, empty, 44% on Mo, 32% on Se, 24% on C"], "r²SCAN+rVV10 with spin–orbit coupling": ["0.03: filled", "0.12: filled", "0.33: filled", "0.61: empty"]}, "charge_correction_eV": 0.73, "nearest_atoms": ["C 0.00 0.00 0.83", "C 0.00 0.00 -0.82", "Mo 0.00 -1.85 0.00", "Mo -1.60 0.92 0.00", "Mo 1.60 0.92 0.00", "Se -1.62 2.82 -1.66", "Se 1.63 -2.81 -1.66", "Se 3.25 0.00 -1.66", "Se 1.62 2.82 -1.66", "Se -3.25 0.00 -1.66", "Se -1.63 -2.81 -1.66", "Se -1.62 2.82 1.66", "Se 1.63 -2.81 1.66", "Se 3.25 0.00 1.66", "Se 1.62 2.82 1.66", "Se -3.25 0.00 1.66", "Se -1.63 -2.81 1.66", "Mo 3.27 -1.89 0.00", "Mo 0.00 3.78 0.00", "Mo -3.27 -1.89 0.00"]}, {"charge": -2, "method": "HSE06", "net_spin_μB": 0, "structure": "One C lies 0.85 Å inwards from a site of Se, with 1 C at 1.61 Å and 3 Mo at 2.02 Å. One C lies 0.85 Å inwards from a site of Se, with 1 C at 1.61 Å and 3 Mo at 2.02 Å. The two sites are 3.30 Å apart, one above the other. The C and the other C are 1.61 Å apart.", "Bader_charges_e": ["C -0.87", "C -0.87"], "one_electron_levels_in_the_gap_eV": {"HSE06": ["0.24 (×2): filled, 69% on Mo, 25% on Se, 5% on C", "0.66: filled, 45% on Mo, 31% on Se, 24% on C"], "r²SCAN+rVV10 with spin–orbit coupling": ["0.15 (×2): filled", "0.24 (×2): filled", "0.61 (×2): filled"]}, "charge_correction_eV": 2.93, "nearest_atoms": ["C 0.00 0.00 0.80", "C 0.00 0.00 -0.81", "Mo 0.00 -1.86 0.00", "Mo -1.61 0.93 0.00", "Mo 1.61 0.93 0.00", "Se -1.63 2.80 1.67", "Se 1.61 -2.81 1.67", "Se 3.24 0.01 1.67", "Se 1.63 2.80 1.67", "Se -1.63 2.81 -1.67", "Se 1.62 -2.81 -1.67", "Se 3.25 0.01 -1.67", "Se 1.63 2.81 -1.67", "Se -3.24 0.01 1.67", "Se -3.24 0.01 -1.67", "Se -1.61 -2.81 1.67", "Se -1.61 -2.82 -1.67", "Mo 0.00 3.75 0.00", "Mo -3.25 -1.88 0.00", "Mo 3.25 -1.88 0.00"]}], "lowest_neutral_shapes_of_the_search": [{"method": "r²SCAN+rVV10, roughly, in the small cell", "above_the_lowest_eV": 0.0, "net_spin_μB": 0, "structure": "One C lies 0.82 Å inwards from a site of Se, with 1 C at 1.69 Å and 3 Mo at 2.03 Å. One C lies 0.82 Å inwards from a site of Se, with 1 C at 1.69 Å and 3 Mo at 2.03 Å. The two sites are 3.32 Å apart, one above the other. The C and the other C are 1.68 Å apart."}, {"method": "r²SCAN+rVV10, roughly, in the small cell", "above_the_lowest_eV": 2.38, "net_spin_μB": 0, "structure": "One C lies 1.65 Å inwards and 0.70 Å sideways from a site of Se, with 3 Mo at 1.85, 2.01 and 2.08 Å. One C lies 0.82 Å from the sheet's middle plane, in a hollow, with 1 Se at 1.88 Å and 3 Mo at 2.00, 2.04 and 2.31 Å. A site of Se is empty, and around it Mo–Mo is 2.87, 2.92 and 3.85 Å, against 3.30 Å in the perfect sheet. The two sites are 3.32 Å apart, one above the other. Of the host's atoms, these have drawn together: Mo–Mo from 3.30 to 2.87 Å, Mo–Mo from 3.30 to 2.92 Å and Mo–Mo from 3.30 to 2.94 Å. Of the host's atoms, these have drawn apart: Mo–Se from 2.53 to 3.39 Å. The C and the other C are 2.66 Å apart."}], "run_times": ["r²SCAN+rVV10 single point in our DFT code (48 atoms): 16 s on 4 vCPUs (AMD EPYC).", "r²SCAN+rVV10 rough relaxations of the search, up to eight in turn, in our DFT code, 16 runs (48 atoms): 45 to 1,227 s each on 4 vCPUs (AMD EPYC 9755).", "relaxations with a learned potential, and not DFT (48 atoms): 3 s on one shared H100.", "r²SCAN+rVV10 single point in our DFT code, 6 runs (108 atoms): 37 to 170 s each on 16 vCPUs (AMD EPYC, AMD EPYC 9755, Intel Xeon 6975P-C).", "r²SCAN+rVV10 relaxation in our DFT code, 8 runs (108 atoms): 107 to 394 s each on 16 vCPUs (AMD EPYC 9755).", "HSE06 single point in our DFT code (108 atoms): 18 s on one H200.", "HSE06 relaxation in our DFT code, 8 runs (108 atoms): 13 to 26 s each on one H100.", "HSE06 search for a lower electronic state in our DFT code, 5 runs (108 atoms): 48 to 99 s each on one H100.", "screened hybrid single point in our DFT code (108 atoms): 23 s on one H200.", "screened hybrid single point with a search for a lower electronic state in our DFT code, 5 runs (108 atoms): 44 to 126 s each on one H100.", "rev-vdW-DF2 single point in our DFT code (108 atoms): 30 s on 16 vCPUs (AMD EPYC).", "rev-vdW-DF2 relaxation with a search for a lower electronic state in our DFT code, 5 runs (108 atoms): 90 to 361 s each on 16 vCPUs (AMD EPYC 9755).", "r²SCAN+rVV10 search for a lower electronic state in our DFT code, 4 runs (108 atoms): 485 to 897 s each on 16 vCPUs (AMD EPYC 9755, Intel Xeon 6975P-C).", "r²SCAN+rVV10 spin–orbit single point in our DFT code (108 atoms): 14 s on one H200.", "r²SCAN+rVV10 spin–orbit single point with a search for a lower electronic state in our DFT code, 4 runs (108 atoms): 20 to 48 s each on one H100."]}